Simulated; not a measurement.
{"formula": "NaMnPuCl6", "space_group": "P-31c", "property": "relaxed structure and formation energy", "method": {"name": "r²SCAN+U (U = 1.7 eV on Mn and 1 eV on Pu)", "program": "dft", "known_error": "On 18 oxides and halides of Np and Pu in our tests, each left out of the fit of its elements' energies, it missed measured formation enthalpies by 0.04 eV per atom on average, but, partly against estimated enthalpies, it put some halides 0.05 to 0.27 too low."}, "notes": ["A learned potential took the relaxation's first steps, and DFT finished it. No distortion of lower symmetry was looked for, except any that an order of spins or orbitals brings, so the crystal may be unstable against one.", "The values with spin–orbit coupling rest on a further run, with no atom moved and the spins started along c. All the others leave it out.", "The hull is built from a list of measured and predicted phases of these elements, in the same method. Most of those were relaxed by a learned potential and then loosely by DFT, which in a few left the potential's cell as it was.", "The energies of the metals with a U, and of O₂, F₂ and Cl₂, each have a shift that is fitted to measured formation enthalpies.", "The density takes Pu's mass number as 244.", "The formation energy is relative to bcc Na, Mn's fitted energy, Pu's fitted energy and Cl₂'s fitted energy.", "Our list of phases has no other structure of this formula, so none was compared.", "The moments on plutonium are the spins alone, without the orbital moment, which opposes the spin and is usually as large or larger. The real moments on plutonium, and their order, may be quite different, or they may vanish. With five 5f electrons plutonium's real moment is about 1 μB at most, and with six it is zero, so a larger spin here doesn't mean a larger real moment.", "Plutonium has no stable isotope, so this crystal is radioactive.", "The formation energy isn't corrected for spin–orbit coupling.", "In our tests on five chlorides and bromides, the gap in r²SCAN with a U was up to 1.5 eV too narrow.", "With spin–orbit coupling a gap in r²SCAN+U is usually too narrow, so it needn't be nearer the real one than the gap without.", "r²SCAN+U can choose the wrong magnetic order, or give one to a crystal that really has none."], "caution": "Some of these results are doubtful; see the notes after them.", "values": {"formation_energy_eV_per_atom": -2.084, "energy_above_hull_meV_per_atom": 21, "band_gap_eV": 2.02, "gap_is_direct": true, "least_direct_gap_eV": 2.02, "density_g_per_cm3": 3.66, "volume_Å3_per_atom": 26.94, "magnetic_order": "antiferromagnetic", "kind_of_order_is_decided_in_this_method": true, "net_moment_μB_per_formula_unit": 0.0, "band_gap_with_spin_orbit_eV": 1.88, "dimensions_of_bonding": 3, "is_polar": false, "nearest_neighbours_Å": {"Mn–Cl": 2.55, "Pu–Cl": 2.74, "Na–Cl": 2.86}, "neighbours": {"Na": "6 Cl at 2.86 Å [NaCl₆ octahedron]", "Mn": "6 Cl at 2.55 Å [MnCl₆ octahedron]", "Pu": "6 Cl at 2.74 Å [PuCl₆ octahedron, angles 81 to 94°]", "Cl": "1 Mn at 2.55 Å, 1 Pu at 2.74 Å and 1 Na at 2.86 Å"}, "shortest_distances_of_other_pairs_Å": {"Mn–Pu": 3.91}, "lowest_mixture_of_other_formulas": [{"formula": "Na2Mn3Cl8", "space_group": "R-3m", "share_of_atoms": 0.451, "formation_energy_eV_per_atom": -1.778, "structure_is_from": "the Materials Project"}, {"formula": "PuCl3", "space_group": "P6_3/m", "share_of_atoms": 0.444, "formation_energy_eV_per_atom": -2.461, "structure_is_from": "the Materials Project"}, {"formula": "Na6MnCl8", "space_group": "Fm-3m", "share_of_atoms": 0.104, "formation_energy_eV_per_atom": -2.003, "structure_is_from": "the Materials Project"}], "energy_above_that_mixture_meV_per_atom": 21}, "structure": {"cell": {"a": 6.775, "c": 12.199}, "sites": [["Na", "2b", 0, 0, 0], ["Mn", "2c", "1/3", "2/3", 0.25], ["Pu", "2d", "2/3", "1/3", 0.25], ["Cl", "12i", 0.021, 0.36, 0.1304]], "relaxed_in": "r²SCAN+U (U = 1.7 eV on Mn and 1 eV on Pu)", "before_relaxation": {"source": "a calculated one from the Alexandria database", "space_group": "P-31c", "cell": {"a": 6.807, "c": 12.456}, "sites": [["Na", "2b", 0, 0, 0], ["Mn", "2c", "1/3", "2/3", 0.25], ["Pu", "2d", "2/3", "1/3", 0.25], ["Cl", "12i", 0.0211, 0.3629, 0.1337]]}}, "notes_on_the_results": {"notes": ["Through its 6 Cl, Na shares corners with 6 Mn and 6 Pu. Through its 6 Cl, Mn shares edges with 3 Pu, and corners with 6 Na. Through its 6 Cl, Pu shares edges with 3 Mn, and corners with 6 Na.", "An order of the f orbitals strains the crystal by up to 0.4%, which is averaged out in the structure that is given.", "Occupations of the d and f shells' natural orbitals, out of 1 for each spin, with U = 1.7 eV on Mn and 1 eV on Pu: Mn, majority 1.00 × 5 and minority 0.09 × 2, 0.02 × 3; Pu, majority 1.00, 0.99 × 4, 0.08, 0.06 and minority 0.05, 0.04, 0.03, 0.02, 0.01 × 2, 0.00. These 5f orbitals are found without spin–orbit coupling, which would mix them, so the real states are combinations of them.", "The electrons with a U may settle in several states, and this is the lowest that a search found in this cell. The orbitals with a U have less symmetry than the starting structure, and the atoms were free to follow.", "The band gap is direct, at M. The valence bands are as high at L, to within 0.01 eV."]}, "run_times": {"relaxation_and_ground_state": ["The learned potential PET-OMat, first guess at the structure, which DFT may not use (18 atoms): 5 s on 4 vCPUs (AMD EPYC).", "r²SCAN+U single point, 17 runs (18 atoms, spin-polarised): from 48 s (18 k-points, light settings) to 8.4 min (32 k-points) on 4 vCPUs (Intel Xeon), summing to 37 min.", "r²SCAN+U single point, 18 runs (spin-polarised): from 16 s (36 atoms, 12 k-points, light settings) to 3.5 min (18 atoms, 32 k-points) on 16 vCPUs, summing to 14 min.", "r²SCAN+U search for the lowest filling of the orbitals, 3 runs (18 atoms, 12 k-points, spin-polarised, light settings): 1.8 to 30 min each on 4 vCPUs (Intel Xeon), summing to 44 min.", "r²SCAN+U single point, with its SCF unconverged, 2 runs (18 atoms, 32 k-points, spin-polarised): 8.3 to 14 min each on 4 vCPUs (Intel Xeon).", "r²SCAN+U relaxation, 6 runs (18 atoms, spin-polarised): from 61 s (24 k-points, 6 steps) to 6.8 min (75 k-points, 4 steps) on 16 vCPUs, summing to 21 min.", "r²SCAN+U single point with band energies, 3 runs (18 atoms, spin-polarised): from 62 s (18 k-points, bands at 7 k-points) to 3.5 min (75 k-points, bands at 57 k-points) on 16 vCPUs (Intel Xeon), summing to 6.5 min.", "r²SCAN+U+SOC single point with band energies (18 atoms, 18 k-points, bands at 7 k-points): 4.3 min on 16 vCPUs (AMD EPYC).", "r²SCAN+U+SOC single point with band energies (18 atoms, 18 k-points, with a search for the band edges over many further k-points): 48 min on 32 vCPUs (Intel Xeon).", "Together these used 45 vCPU-hours."]}}